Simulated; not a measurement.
{"formula": "NaCuCrS3", "space_group": "P2_1/m", "property": "band gap", "method": {"name": "HSE06, without phonons or spin–orbit coupling", "program": "dft", "known_error": "In our tests HSE06 left no gap in two magnets that are measured to have one of about 1 eV or more."}, "notes": ["The calculation keeps the crystal's symmetry, so it could miss a gap that needs orbitals or charges to order, or atoms to pair.", "The remaining notes are on the crystal's structure and ground state.", "Without a U, r²SCAN can turn an insulating sulfide or selenide with moments into a metal, as r²SCAN did GaV₄S₈ in our tests, though most such metals had no gap in HSE06 either.", "r²SCAN can give a metal moments that are too large, or that the real one lacks, and can choose the wrong order."], "caution": "The crystal's structure or ground state is in some doubt; see the notes after the results.", "structure": {"cell": {"a": 7.592, "b": 3.542, "c": 8.624, "beta": 108.97}, "sites": [["Na", "2e", 0.2151, 0.25, 0.2391], ["Cu", "2e", 0.0846, 0.25, 0.6025], ["Cr", "2e", 0.6766, 0.25, 0.1518], ["S", "2e", 0.1137, 0.25, 0.8674], ["S", "2e", 0.5434, 0.25, 0.8589], ["S", "2e", 0.7616, 0.25, 0.4566]], "relaxed_in": "r²SCAN", "starting_structure": "a calculated one from the Alexandria database"}, "values": {"band_gap_eV": 0.0}, "ground_state": {"method": "r²SCAN", "program": "dft", "energy_above_hull_meV_per_atom": 72, "band_gap_eV": 0.0, "magnetic_order": "ferromagnetic", "kind_of_order_is_decided_in_this_method": false}, "notes_on_the_results": {"notes": ["Neither spin has a gap at the Fermi level in HSE06.", "The remaining notes are on the crystal's structure and ground state.", "The magnetic order is undecided, since the lowest states are too close to rank with confidence."]}, "run_times": {"this_property": ["HSE06 single point with band energies, 2 runs (12 atoms, 72 k-points, bands at 8 k-points, spin-polarised): 56 to 88 s each on 16 vCPUs (Intel Xeon).", "PBEsol+U single point, 6 runs (12 atoms, 12 k-points, spin-polarised): 5 to 7 s each on 4 vCPUs (Intel Xeon), summing to 37 s.", "PBEsol+U search for the lowest filling of the orbitals (12 atoms, 12 k-points, spin-polarised, light settings): 4 s on 4 vCPUs (Intel Xeon).", "Together these used 41 vCPU-minutes."]}}